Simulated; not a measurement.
{"formula": "BaSrHfZrO6", "space_group": "P2_1", "property": "band gap", "method": {"name": "HSE06, without phonons or spin–orbit coupling, but for the values that name the coupling", "program": "dft"}, "notes": ["The change that spin–orbit coupling makes to the gap is from HSE06 made self-consistent with it.", "Coordinates of k are in the reciprocal axes of the conventional cell."], "structure": {"cell": {"a": 5.881, "b": 5.869, "c": 8.274, "beta": 90.02}, "sites": [["Ba", "2a", 0.2453, 0, 0.0001], ["Sr", "2a", 0.2508, 0.9831, 0.4999], ["Hf", "2a", 0.2495, 0.4947, 0.2545], ["Zr", "2a", 0.2494, 0.4946, 0.7454], ["O", "2a", 0.0105, 0.7582, 0.7702], ["O", "2a", 0.0123, 0.7567, 0.2298], ["O", "2a", 0.186, 0.504, 0.4993], ["O", "2a", 0.293, 0.4949, 0.0012], ["O", "2a", 0.4876, 0.2353, 0.286], ["O", "2a", 0.4898, 0.2335, 0.714]], "relaxed_in": "r²SCAN", "starting_structure": "a calculated one from the Materials Project"}, "values": {"band_gap_eV": 5.2, "gap_type": "indirect, but nearly direct", "valence_top_at": "zone-boundary point k = (0.5, 0.5, 0)", "conduction_bottom_at": "Γ", "least_direct_gap_eV": 5.21, "least_direct_gap_at": "Γ", "band_gap_with_spin_orbit_eV": 5.18, "least_direct_gap_with_spin_orbit_eV": 5.19}, "ground_state": {"method": "r²SCAN", "program": "dft", "energy_above_hull_meV_per_atom": 12, "band_gap_eV": 4.2, "band_gap_with_spin_orbit_eV": 4.17, "magnetic_order": "none"}, "notes_on_the_results": {"notes": ["The remaining notes are on the crystal's structure and ground state.", "An estimate puts this formula's other structure higher. It rests on a stored DFT result in the DFT code's r²SCAN+rVV10, shifted by a fit to the scale of the DFT code's r²SCAN. Only the shift depends on a structure that a learned potential relaxed."], "on_the_method": {"known_error": "In our tests on crystals other than halides to which it gave 4 to 6 eV, HSE06 missed 14 measured band gaps by 0.4 eV on average, nearly always too narrow, and 28 edges of absorption by as much, either way."}}, "run_times": {"this_property": ["HSE06 single point with band energies, 2 runs (20 atoms): 30 s (18 k-points, bands at 2 k-points) and 64 s (24 k-points, bands at 5 k-points) on 16 vCPUs (AMD EPYC).", "HSE06+SOC single point with band energies (20 atoms, 18 k-points, bands at 2 k-points): 1.9 min on 32 vCPUs (AMD EPYC).", "Together these used 86 vCPU-minutes."]}}